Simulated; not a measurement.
{"material": "amorphous In₄₈Ga₃₆Sn₁₆ oxide", "nominal_atomic_percent": {"Ga": 13.95, "In": 18.6, "O": 61.24, "Sn": 6.2}, "how_its_cells_were_made": "The learned potential PET-MAD-S 1.6 cooled 6 melts of about 98 atoms (starting temperature 3100 to 3700 K) at 69 to 81 K/ps, with its pressure corrected to DFT's, to 45% of their starting temperature, and then to 300 K in a few ps. VASP, in r²SCAN+rVV10 without spin, then relaxed each glass's atoms and volume at 0 K. Springs kept the hot anions from pairing. So fast a quench leaves more disorder than a real glass has, and the composition may really crystallise or unmix.", "cell": "Number 6 of 6. One cell's values scatter about the glass's.", "atoms_in_the_cell": {"Ga": 13, "In": 19, "O": 62, "Sn": 7}, "structure": {"method": "A learned potential's quench, last relaxed in r²SCAN+rVV10 by our DFT code.", "cubic_cell_side_angstrom": 10.803, "positions_angstrom": {"Ga": [[6.83, 0.85, 10.67], [8.52, 4.45, 3.94], [6.91, 7.21, 9.41], [8.1, 6.28, 1.71], [0.57, 8.75, 6.24], [7.25, 3.54, 6.75], [4.7, 5.05, 7.92], [0.72, 8.29, 1.32], [0.21, 6.06, 3.68], [5.14, 1.02, 7.61], [1.74, 6.11, 6.25], [9.02, 3.06, 1.24], [8.99, 8.74, 4.11]], "In": [[10.46, 7.46, 9.31], [1.46, 3.24, 3.74], [4.15, 2.54, 10.33], [8.01, 4.3, 9.53], [4.48, 3.17, 5.22], [3.39, 8.45, 4.05], [0.96, 10.52, 3.54], [5.87, 6.08, 4.47], [2.23, 10.32, 9.23], [9.04, 6.59, 6.55], [3.51, 7.61, 10.09], [1.0, 1.69, 0.71], [4.89, 8.3, 7.25], [6.0, 0.05, 4.56], [9.09, 1.29, 3.91], [9.21, 10.09, 0.77], [3.75, 10.76, 1.66], [6.05, 3.02, 2.25], [1.79, 4.24, 8.55]], "O": [[9.78, 8.07, 0.36], [7.61, 2.58, 0.14], [3.31, 0.82, 7.69], [1.9, 3.3, 10.42], [7.95, 10.42, 4.08], [6.86, 7.11, 0.45], [5.27, 1.39, 1.09], [7.67, 7.89, 2.86], [0.0, 3.46, 1.47], [7.95, 8.27, 5.84], [1.97, 1.31, 2.55], [4.68, 7.05, 2.69], [2.6, 10.5, 4.91], [0.36, 0.28, 10.07], [7.77, 5.2, 5.58], [3.01, 5.91, 0.26], [2.88, 0.79, 10.75], [5.83, 10.32, 6.59], [5.06, 4.97, 6.09], [6.98, 5.2, 2.9], [0.2, 7.2, 7.25], [10.4, 9.78, 5.06], [5.34, 1.81, 3.85], [4.69, 4.37, 3.52], [4.97, 9.72, 3.14], [5.08, 4.11, 0.72], [8.11, 2.89, 2.86], [7.13, 10.17, 1.06], [9.45, 5.63, 2.8], [4.54, 9.0, 0.52], [2.52, 2.69, 5.5], [9.52, 9.16, 8.24], [0.24, 1.6, 4.84], [8.64, 0.63, 7.01], [8.69, 4.9, 0.51], [0.45, 1.92, 7.59], [2.1, 7.9, 5.61], [1.52, 8.47, 10.38], [2.9, 5.89, 7.68], [6.59, 8.8, 8.54], [2.37, 4.18, 2.14], [3.8, 3.53, 8.52], [0.98, 10.22, 7.41], [10.09, 7.24, 4.76], [0.97, 6.59, 1.99], [5.6, 1.2, 9.33], [0.45, 5.54, 9.75], [9.79, 1.13, 1.78], [0.6, 4.61, 6.91], [10.33, 9.31, 2.5], [5.18, 6.68, 8.83], [3.41, 8.85, 8.46], [8.88, 3.5, 7.8], [5.89, 2.25, 6.49], [6.44, 4.33, 8.26], [5.02, 7.81, 5.29], [1.8, 5.48, 4.48], [8.48, 0.29, 9.82], [2.23, 9.19, 2.37], [10.38, 4.11, 4.47], [8.44, 6.45, 8.67], [8.41, 2.73, 5.37]], "Sn": [[7.81, 9.67, 7.24], [4.01, 5.31, 1.89], [1.14, 4.97, 0.71], [1.88, 0.94, 6.3], [6.08, 8.57, 1.74], [10.01, 0.37, 8.45], [10.21, 3.13, 6.3]]}}, "density": {"method": "The volume that VASP's r²SCAN+rVV10 gave after the learned potential's quench.", "known_error": "It was 4% from the measured density (root mean square) in 45 oxide glasses and dense films.", "g_per_cm3": 6.47}, "thermal_conductivity": {"method": "Calculated by the harmonic theory of Allen and Feldman, in r²SCAN+rVV10 without spin, by our plane-wave PAW DFT code. That relaxed the cell's atoms again at its volume, to 0.003 eV/Å, and found its force constants by perturbation theory, at 500 eV and Γ. They were interpolated to 4×4×4 wavevectors, with the long-ranged forces of the Born charges. A mode's diffusivity sums its couplings to the others by the heat flux, and we gave that sum's delta function a Gaussian's standard deviation of 1 meV, which is four spacings of the lower half of the modes. The modes have Bose–Einstein statistics, and the structure is frozen at every temperature. Anharmonicity, the long free paths of sound waves, any electrons' heat and a film's interfaces are left out.", "known_error": "It usually reads low, and it failed its check on films. For about 55 bulk oxide glasses at room temperature, it gave a median 0.8 of the measured value, and 0.65 to 1.1 for eight in ten. About a quarter of those were measured as diffusivities, which we multiplied by our own heat capacities. For 19 oxide and nitride films the median was 0.8 too, but that range was 0.5 to 1.6, and it predicted the changes between one laboratory's films no better than assuming none. In–Zn and In–Ga–Zn oxides read 0.45 to 0.75, and no oxide of Hf or Zr could be checked. Other temperatures are nearly unchecked, and the cold values can be much lower still, as Si₃N₄'s was at 100 K.", "at_300_k_w_per_m_k": 0.84, "along_x_y_and_z_at_300_k_w_per_m_k": [0.812, 0.831, 0.878], "by_temperature_w_per_m_k": {"100 K": 0.459, "150 K": 0.61, "200 K": 0.716, "250 K": 0.789, "300 K": 0.84, "400 K": 0.903, "500 K": 0.936, "600 K": 0.956}}, "dielectric_response": {"method": "Perturbation theory in r²SCAN+rVV10 by our DFT code, on a shifted 2×2×2 mesh, with the ions' part from the harmonic modes at Γ. One soft mode can dominate that part in a cell.", "known_error": "These weren't themselves checked against measurements. In 356 oxide cells both constants were a median 2% above those of a method in VASP, whose static constant erred by about 25% against measured oxides. That one was 1.6 to 1.8 times too high for five of nine films with much La or Zr, and only 0.4 to 0.6 of the four highest measured constants, those of Nb₂O₅, SrTa₂O₆, LaLuO₃ and a bismuth borate.", "electronic_dielectric_constant": 4.27, "static_dielectric_constant": 16.1, "mean_born_charges_e": {"Ga": 3.08, "In": 3.29, "O": -2.1, "Sn": 3.96}}, "run_times": ["r²SCAN+rVV10 relaxation, perturbation theory with a field and Allen–Feldman sums in our DFT code (101 atoms): 632 s on 16 vCPUs (AMD EPYC)."]}